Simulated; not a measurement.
{"formula": "Yb2Cu(BO3)2", "space_group": "C2/m", "property": "relaxed structure and formation energy", "method": {"name": "r²SCAN", "program": "dft", "known_error": "On oxides and halides in our tests, it missed measured formation enthalpies by 0.07 eV per atom and volumes by 1% on average. Its competing phases and elements may have used any of our builds. Put on one zero, their energies agreed within 0.13 meV per atom in nine of ten, but about one magnetic run in fifty ended in another state."}, "notes": ["A learned potential took the relaxation's first steps, and DFT finished it. No distortion of lower symmetry was looked for, except any that an order of spins or orbitals brings, so the crystal may be unstable against one.", "The values with spin–orbit coupling rest on a further run, with no atom moved and the spins started along c. All the others leave it out.", "The hull is built from a list of measured and predicted phases of these elements, in the same method. Most of those were relaxed by a learned potential and then loosely by DFT, which in a few left the potential's cell as it was.", "In our tests the cohesive energies of 22 transition metals missed by 0.4 eV per atom on average, and a compound carries its elements' errors in proportion.", "The states at the Fermi level are averaged over about 0.1 eV.", "A label such as O1 counts that element's sites, in the structure's order.", "The formation energy is relative to fcc Yb, fcc Cu, α-rhombohedral B and O₂ molecules.", "Our list of phases has no other structure of this formula, so none was compared.", "r²SCAN binds trivalent Yb too weakly, by about 0.6 eV for each Yb atom beyond its usual error, and divalent YbCl₂ by 0.4, in our tests against measurement. It also puts Yb's filled 4f levels too high, which narrows the gap of a compound of divalent Yb or closes it. r²SCAN binds monovalent Cu in oxides too weakly against divalent Cu and the metal, by about 0.1 eV for each Cu atom in our test against measurement. So it makes Cu₂O unstable against CuO and Cu, though the real one is stable.", "r²SCAN can give a metal moments that are too large, or that the real one lacks, and can choose the wrong order."], "caution": "Some of these results are doubtful; see the notes after them.", "values": {"formation_energy_eV_per_atom": -2.653, "energy_above_hull_meV_per_atom": 211, "cohesive_energy_eV_per_atom": 6.05, "band_gap_eV": 0.0, "states_at_fermi_level_per_eV_per_atom": 1.06, "unenhanced_sommerfeld_coefficient_mJ_per_K2_per_mol_of_atoms": 2.49, "density_g_per_cm3": 7.42, "volume_Å3_per_atom": 10.72, "magnetic_order": "ferromagnetic", "kind_of_order_is_decided_in_this_method": false, "net_moment_μB_per_formula_unit": 1.0, "formation_energy_with_spin_orbit_eV_per_atom": -2.659, "band_gap_with_spin_orbit_eV": 0.0, "states_at_fermi_level_with_spin_orbit_per_eV_per_atom": 1.07, "dimensions_of_bonding": 3, "is_polar": false, "nearest_neighbours_Å": {"B–O": 1.36, "Cu–O": 2.08, "Yb–O": 2.33}, "neighbours": {"Yb": "9 O at 2.33 to 2.82 Å and 1 Cu at 3.01 Å", "Cu": "6 O (4 at 2.08 and 2 at 2.74 Å) and 2 Yb at 3.01 Å [4 more O at 3.26 Å]", "B": "3 O (1 at 1.36 and 2 at 1.38 Å)", "O1": "1 B at 1.36 Å, 3 Yb (1 at 2.33 and 2 at 2.65 Å) and 1 Cu at 2.74 Å", "O2": "1 B at 1.38 Å, 1 Cu at 2.08 Å (B–O–Cu 113°) and 3 Yb (1 at 2.40, 1 at 2.42 and 1 at 2.82 Å)"}, "shortest_distances_of_other_pairs_Å": {"Yb–B": 2.8, "Cu–B": 2.91, "Yb–Yb": 3.45}, "lowest_mixture_of_other_formulas": [{"formula": "YbBO3", "space_group": "C2/c", "share_of_atoms": 0.909, "formation_energy_eV_per_atom": -3.151, "structure_is_by_analogy": true}, {"formula": "Cu", "share_of_atoms": 0.091}], "energy_above_that_mixture_meV_per_atom": 211}, "structure": {"cell": {"a": 9.228, "b": 4.936, "c": 5.702, "beta": 114.77}, "sites": [["Yb", "4i", 0.2012, 0, 0.7], ["Cu", "2a", 0, 0, 0], ["B", "4i", 0.4853, 0, 0.2581], ["O", "4i", 0.3232, 0, 0.1491], ["O", "8j", 0.0729, 0.2627, 0.3133]], "relaxed_in": "r²SCAN", "before_relaxation": {"source": "a calculated one from the Alexandria database", "space_group": "C2/m", "cell": {"a": 9.323, "b": 4.908, "c": 5.606, "beta": 115.84}, "sites": [["Yb", "4i", 0.201, 0, 0.6955], ["Cu", "2a", 0, 0, 0], ["B", "4i", 0.4767, 0, 0.2435], ["O", "4i", 0.317, 0, 0.1549], ["O", "8j", 0.0678, 0.2617, 0.2931]]}}, "notes_on_the_results": {"notes": ["Through its 9 O, Yb shares faces with 1 Yb and 1 Cu, edges with 4 Yb, 3 Cu and 3 B, and corners with 6 Yb and 3 B. Through its 6 O, Cu shares faces with 2 Yb, edges with 6 Yb, and corners with 6 B. Through its 3 O, B shares edges with 3 Yb, and corners with 3 Yb and 3 Cu.", "The magnetic order is undecided, since the lowest states are too close to rank with confidence.", "Its Fermi level lies about 0.1 eV below a gap of about 1.6 eV, with 1 hole between them for every 11 atoms.", "With an open 4f shell on Yb, the crystal may really have a gap: in our tests r²SCAN left none in NaYbS₂, to which HSE06 gave 2.2 eV."]}, "run_times": {"relaxation_and_ground_state": ["The learned potential PET-MAD, first guess at the structure, which DFT may not use (11 atoms): 13 s on 4 vCPUs (AMD EPYC).", "r²SCAN single point, 7 runs (11 atoms): from 6 s (180 k-points, light settings) to 19 s (180 k-points, spin-polarised, light settings) on 4 vCPUs, summing to 84 s.", "r²SCAN single point, 13 runs (spin-polarised): from 8 s (22 atoms, 90 k-points, light settings) to 43 s (22 atoms, 400 k-points) on 16 vCPUs, summing to 3.8 min.", "r²SCAN relaxation (11 atoms, 384 k-points, spin-polarised, 8 steps): 28 s on 16 vCPUs (Intel Xeon).", "r²SCAN single point with band energies, 2 runs (11 atoms, 800 k-points, spin-polarised): 23 s (bands at 21 k-points) and 39 s (bands at 538 k-points) on 16 vCPUs (Intel Xeon).", "r²SCAN single point with density of states (11 atoms, 180 k-points, 1,440-point k-mesh for the density of states, spin-polarised): 21 s on 16 vCPUs (Intel Xeon).", "r²SCAN+SOC single point with density of states (11 atoms, 180 k-points, 1,440-point k-mesh for the density of states): 99 s on 16 vCPUs (Intel Xeon).", "Together these used 2.1 vCPU-hours."]}}